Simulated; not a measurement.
{"formula": "NaCl2F8", "space_group": "C2/c", "property": "relaxed structure and formation energy", "method": {"name": "r²SCAN", "program": "dft", "known_error": "On oxides and halides in our tests, it missed measured formation enthalpies by 0.07 eV per atom and volumes by 1% on average. Its competing phases and elements may have used any of our builds. Put on one zero, their energies agreed within 0.13 meV per atom in nine of ten, but about one magnetic run in fifty ended in another state."}, "notes": ["A label such as F1 counts that element's sites, in the structure's order.", "The formation energy is relative to bcc Na, Cl₂ molecules and F₂ molecules.", "Our list of phases has no other structure of this formula, so none was compared.", "Its gap is called direct or indirect in the zone of the magnetic cell, which is twice as large as the crystal's primitive cell and folds its bands.", "r²SCAN can choose the wrong magnetic order, or give one to a crystal that really has none."], "caution": "Some of these results are doubtful; see the notes after them.", "values": {"formation_energy_eV_per_atom": -1.042, "energy_above_hull_meV_per_atom": 71, "cohesive_energy_eV_per_atom": 2.01, "band_gap_eV": 0.64, "gap_is_direct": true, "least_direct_gap_eV": 0.64, "density_g_per_cm3": 2.41, "volume_Å3_per_atom": 15.39, "magnetic_order": "antiferromagnetic", "kind_of_order_is_decided_in_this_method": false, "net_moment_μB_per_formula_unit": 0.0, "dimensions_of_bonding": 3, "is_polar": false, "nearest_neighbours_Å": {"Cl–F": 1.7, "Na–F": 2.3}, "neighbours": {"Na": "6 F (2 at 2.30, 2 at 2.31 and 2 at 2.34 Å) [NaF₆ trigonal prism]", "Cl": "4 F at 1.70 to 1.81 Å", "F1": "1 Cl at 1.70 Å", "F2": "1 Cl at 1.78 Å and 1 Na at 2.34 Å", "F3": "1 Cl at 1.81 Å and 1 Na at 2.30 Å", "F4": "1 Cl at 1.77 Å and 1 Na at 2.31 Å"}, "lowest_mixture_of_other_formulas": [{"formula": "NaClF4", "space_group": "I4/mcm", "share_of_atoms": 0.545, "formation_energy_eV_per_atom": -1.485, "structure_is_by_analogy": true}, {"formula": "ClF5", "space_group": "Cmc2_1", "share_of_atoms": 0.273, "formation_energy_eV_per_atom": -0.665, "structure_is_from": "the Materials Project"}, {"formula": "ClF3", "space_group": "P2_1/c", "share_of_atoms": 0.182, "formation_energy_eV_per_atom": -0.67, "structure_is_from": "the Materials Project"}], "energy_above_that_mixture_meV_per_atom": 71}, "structure": {"cell": {"a": 6.578, "b": 10.491, "c": 9.919, "beta": 98.52}, "sites": [["Na", "4e", 0, 0.0353, 0.25], ["Cl", "8f", 0.0565, 0.2593, 0.5616], ["F", "8f", 0.0331, 0.3707, 0.0563], ["F", "8f", 0.0569, 0.1374, 0.0498], ["F", "8f", 0.1711, 0.1382, 0.6792], ["F", "8f", 0.1818, 0.3787, 0.6688]], "relaxed_in": "r²SCAN", "before_relaxation": {"source": "a calculated one from the Alexandria database", "space_group": "C2/c", "cell": {"a": 6.841, "b": 10.677, "c": 10.275, "beta": 100.27}, "sites": [["Na", "4e", 0, 0.0368, 0.25], ["Cl", "8f", 0.0599, 0.2586, 0.5585], ["F", "8f", 0.0286, 0.3714, 0.0575], ["F", "8f", 0.0569, 0.1388, 0.0521], ["F", "8f", 0.1626, 0.1372, 0.6765], ["F", "8f", 0.1827, 0.376, 0.6684]]}}, "notes_on_the_results": {"notes": ["DFT reaches this structure both by itself and after a learned potential has taken the relaxation's first steps. No distortion of lower symmetry was looked for, except any that an order of spins or orbitals brings, so the crystal may be unstable against one.", "The hull is built from a list of measured and predicted phases of these elements, in the same method. Most of those were relaxed by a learned potential and then loosely by DFT, which in a few left the potential's cell as it was. Unlike the crystal, the competing phases and elements weren't searched for opposed orders of spins that no one atom holds, which could lower some of them.", "Through its 6 F, Na shares corners with 6 Cl. Through its 4 F, Cl shares corners with 3 Na.", "The magnetic order is undecided, since the lowest states are too close to rank with confidence. Each spin is spread over several atoms or lies between them. The spin density's absolute value adds up to 1.09 μB per formula unit, and the moments within atomic spheres, without their signs, to 0.75. The state that counts as parallel spins has a net moment of 1.00 μB per formula unit.", "Where a spin is spread over several atoms, as here, the gap in r²SCAN was typically about half of HSE06's in our tests."]}, "run_times": {"relaxation_and_ground_state": ["The learned potential PET-MAD, first guess at the structure, which DFT may not use (22 atoms): 17 s on 4 vCPUs (AMD EPYC).", "r²SCAN single point, 3 runs (22 atoms): from 14 s (45 k-points, light settings) to 24 s (30 k-points, spin-polarised) on 4 vCPUs (Intel Xeon), summing to 57 s.", "r²SCAN single point, 14 runs: from 6 s (22 atoms, 45 k-points, spin-polarised, light settings) to 22 s (22 atoms, 288 k-points) on 16 vCPUs, summing to 3.1 min.", "r²SCAN relaxation, 5 runs (22 atoms): from 13 s (147 k-points, 2 steps) to 25 s (30 k-points, spin-polarised, 7 steps) on 16 vCPUs, summing to 90 s.", "r²SCAN single point, 24 runs (spin-polarised): from 6 s (22 atoms, 18 k-points, light settings) to 4.2 min (44 atoms, 64 k-points) on 4 vCPUs, summing to 20 min.", "r²SCAN single point, 3 runs (44 atoms, 64 k-points, spin-polarised): 60 to 88 s each on 16 vCPUs (Intel Xeon), summing to 3.5 min.", "r²SCAN single point with band energies, 2 runs (44 atoms, 64 k-points, spin-polarised): 73 s (bands at 51 k-points) and 3.3 min (bands at 132 k-points) on 16 vCPUs (Intel Xeon).", "Together these used 4.8 vCPU-hours."]}}